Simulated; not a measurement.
{"formula": "WMoPt3", "space_group": "C2/m", "property": "plasma frequency and Fermi velocity", "method": {"name": "r²SCAN", "program": "The DFT code and BoltzTraP2 26.3.1", "known_error": "In our tests on 28 metals, its plasma frequencies missed the measured ones by 13% in the median and were mostly too high, most of all in the magnets Fe and FeSn, at 1.7 and 2.6 times the measured."}, "notes": ["BoltzTraP2 interpolated the bands from 7641 irreducible k-points. The sums over the Fermi surface are at 300 K, without spin–orbit coupling. The plasma frequency is Drude's, unscreened. All electrons are taken to have one mean free path λ, which isn't calculated. Correlations that make electrons heavier are left out."], "values": {"plasma_frequency_eV": 3.7, "rms_fermi_velocity_1e5_m_per_s": 3.47, "resistivity_times_mean_free_path_1e-16_ohm_m2": 13.6, "lowest_plasma_frequency_eV": 2.94, "highest_plasma_frequency_eV": 4.14, "resistivity_times_mean_free_path_along_best_axis_1e-16_ohm_m2": 10.7, "resistivity_times_mean_free_path_along_worst_axis_1e-16_ohm_m2": 21.4}, "structure": {"cell": {"a": 14.402, "b": 3.905, "c": 5.582, "beta": 103.1}, "sites": [["W", "4i", 0.1013, 0, 0.0472], ["Mo", "4i", 0.3042, 0, 0.6457], ["Pt", "4i", 0.1087, 0, 0.5522], ["Pt", "4i", 0.2969, 0, 0.1469], ["Pt", "4i", 0.4967, 0, 0.7563]], "relaxed_in": "r²SCAN", "starting_structure": "a calculated one from the Alexandria database"}, "ground_state": {"method": "r²SCAN", "program": "dft", "energy_above_hull_meV_per_atom": 93, "magnetic_order": "none"}, "notes_on_the_results": {"notes": ["The plasma frequency is 4.14 eV at 18° from the normal to the ab plane, 3.92 along b and 2.94 at 18° from a, with a root mean square of 3.70. On their own k-mesh, these sums have 0.67 states per eV and atom at the Fermi level.", "The resistivity times λ is 10.7 × 10⁻¹⁶ Ω m² at 18° from the normal to the ab plane, 12.5 along b and 21.4 at 18° from a, with a harmonic mean of 13.6."]}, "run_times": {"this_property": ["r²SCAN single point with band energies, 17 runs (10 atoms, 336 k-points): from 11 s (bands at 320 k-points) to 65 s (bands at 1,092 k-points) on 16 vCPUs, summing to 7.1 min.", "BoltzTraP2, band interpolation and Boltzmann transport, 4 runs (10 atoms, 8 bands): from 3 s (164 irreducible k-points) to 42 s (2,871 irreducible k-points) on 4 vCPUs (Intel Xeon), summing to 55 s.", "BoltzTraP2, band interpolation and Boltzmann transport (10 atoms, 8 bands, 7,641 irreducible k-points): 2.6 min on 32 vCPUs (Intel Xeon).", "Together these used 3.4 vCPU-hours."]}}